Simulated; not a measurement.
{"formula": "Mn(H2SO4)2(HSO4)2", "space_group": "P2_1/c", "property": "orbital make-up of the electronic states", "method": {"name": "r²SCAN+U+rVV10 (U = 1.7 eV on Mn), with Löwdin's projections of the states", "program": "our DFT code", "known_error": "In our tests on eleven compounds of Cr to Ni, VASP's U, which acts on other orbitals than our DFT code's, gave the d states 1 to 9 points more of the valence edge, in one made the lowest empty state another band's, and moved the d states' centre up by up to 0.4 eV and the anion's p down by up to 0.6 in the five where those were compared, while another choice of orbitals often changes a share by 10 to 60% of itself."}, "notes": ["Our DFT code projects the states on free atoms' orbitals, made orthogonal by Löwdin's method, and our own script averages over energy, so counts and shares are approximate.", "A shell's centre is the mean energy of the middle 80% of its filled states, over all its element's atoms, and its marks are the means around their 10% and 90% points. Its count includes its share of the bonds, so a formally empty shell has one too.", "Energies are from the valence-band top, and states are counted down to −12 eV. A shell may have gaps between its marks, so its centre is a mean and needn't be a level. Weight in a distant band can pull a mark far out, and the centre too.", "The U lowers the filled states of the shell that it acts on and raises the empty ones, so these figures depend on its size.", "The shares of the highest filled and the lowest empty state are means over any states that are degenerate with them. Those within 0.3 eV can differ, since a flatter band nearby can outweigh that state.", "The rest of the states lies in shells that aren't named, such as most elements' outer s, or in no orbital, as between the atoms. At the lowest empty state it is so large that the named shells are a poor description. Most metals' empty p shells aren't projected on, so their neighbours' counts and shares take in part of that weight.", "The remaining notes are on the crystal's structure and ground state.", "In our tests on oxides of divalent Mn or Ni, the gap in r²SCAN with a U was mostly too narrow, by up to 1.8 eV.", "r²SCAN+U+rVV10 can choose the wrong magnetic order, or give one to a crystal that really has none."], "caution": "Some of these results are doubtful; see the notes after them.", "values": {"filled_shells": {"Mn 3d": {"electrons_per_atom": 5.1, "centre_eV": -1.71, "lower_mark_eV": -4.9, "upper_mark_eV": -0.2}, "H 1s": {"electrons_per_atom": 0.4, "centre_eV": -9.61, "lower_mark_eV": -11.8, "upper_mark_eV": -5.2}, "S 3p": {"electrons_per_atom": 1.3, "centre_eV": -7.65, "lower_mark_eV": -10.3, "upper_mark_eV": -4.5}, "O 2p": {"electrons_per_atom": 4.9, "centre_eV": -4.31, "lower_mark_eV": -8.9, "upper_mark_eV": -1.7}}, "shares_within_0.3_eV_of_the_valence_band_top_percent": {"Mn 3d": 61, "O 2p": 33, "S 3p": 1, "the rest": 5}, "shares_within_0.3_eV_of_the_conduction_band_bottom_percent": {"Mn 3d": 81, "O 2p": 3, "S 3p": 3, "H 1s": 2, "the rest": 10}, "shares_of_the_highest_filled_state_percent": {"Mn 3d": 55, "O 2p": 40, "the rest": 5}, "shares_of_the_lowest_empty_state_percent": {"H 1s": 22, "O 2p": 8, "the rest": 70}, "other_spins_edge_below_the_valence_band_top_eV": 1.38, "other_spins_edge_above_the_conduction_band_bottom_eV": 0.19, "top_and_bottom_have_opposite_spins": false}, "structure": {"cell": {"a": 5.104, "b": 15.274, "c": 7.752, "beta": 104.93}, "sites": [["Mn", "2a", 0, 0, 0], ["H", "4e", 0.1539, 0.2267, 0.7915], ["H", "4e", 0.2745, 0.5254, 0.0875], ["H", "4e", 0.4566, 0.7404, 0.8662], ["S", "4e", 0.1407, 0.6698, 0.2498], ["S", "4e", 0.4173, 0.0858, 0.7497], ["O", "4e", 0.0258, 0.1137, 0.1726], ["O", "4e", 0.0328, 0.2429, 0.3584], ["O", "4e", 0.2855, 0.6302, 0.1335], ["O", "4e", 0.2678, 0.0397, 0.5734], ["O", "4e", 0.3005, 0.0576, 0.8925], ["O", "4e", 0.2947, 0.5661, 0.7144], ["O", "4e", 0.3378, 0.7151, 0.4079], ["O", "4e", 0.36, 0.179, 0.7071]], "relaxed_in": "r²SCAN+U+rVV10 (U = 1.7 eV on Mn)", "starting_structure": "a calculated one from the Materials Project"}, "ground_state": {"method": "r²SCAN+U+rVV10", "program": "our DFT code", "energy_above_hull_meV_per_atom": 0, "magnetic_order": "ferromagnetic", "kind_of_order_is_decided_in_this_method": false}, "notes_on_the_results": {"notes": ["What a shell has below the lowest energy that is counted, as in the 2s bands of N, O and F, is left out, so its count can be short. That limit may run through a band here, so the marks and centres of H 1s and S 3p may depend on it.", "The remaining notes are on the crystal's structure and ground state.", "The magnetic order is undecided, since the lowest states are too close to rank with confidence.", "The gap depends on the order: in r²SCAN+U+rVV10 and on the same k-points, another state, with opposed spins and no net moment, has a gap that is 0.24 eV wider."]}, "run_times": {"this_property": ["Our DFT code, r²SCAN+U+rVV10 single point with density of states (54 atoms, 60 k-points, 352-point k-mesh for the density of states, spin-polarised): 5.2 min on 16 vCPUs (AMD EPYC)."]}}